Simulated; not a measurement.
{"formula": "KMgNpCl6", "space_group": "P-31c", "property": "relaxed structure and formation energy", "method": {"name": "r²SCAN+U (U = 1 eV on Np)", "program": "dft", "known_error": "On 18 oxides and halides of Np and Pu in our tests, each left out of the fit of its elements' energies, it missed measured formation enthalpies by 0.04 eV per atom on average, but, partly against estimated enthalpies, it put some halides 0.05 to 0.27 too low."}, "notes": ["A learned potential took the relaxation's first steps, and DFT finished it. No distortion of lower symmetry was looked for, except any that an order of spins or orbitals brings, so the crystal may be unstable against one.", "The values with spin–orbit coupling rest on a further run, with no atom moved and the spins started along c. All the others leave it out.", "The hull is built from a list of measured and predicted phases of these elements, in the same method. Most of those were relaxed by a learned potential and then loosely by DFT, which in a few left the potential's cell as it was.", "The energies of the metals with a U, and of O₂, F₂ and Cl₂, each have a shift that is fitted to measured formation enthalpies.", "In our tests on halides, partly against estimated enthalpies, the method favoured trivalent Np too much, by up to 0.25 eV per atom, which bears on the energy above the hull.", "The formation energy is relative to bcc K, hcp Mg, Np's fitted energy and Cl₂'s fitted energy.", "Our list of phases has no other structure of this formula, so none was compared.", "The moments on neptunium are the spins alone, without the orbital moment, which opposes the spin and is usually as large or larger. The real moments on neptunium, and their order, may be quite different, or they may vanish.", "Neptunium has no stable isotope, so this crystal is radioactive.", "The formation energy isn't corrected for spin–orbit coupling.", "In our tests on NpO₂ and PuO₂, the gap in r²SCAN+U was 0.9 to 1.4 eV too narrow (against the measured gaps in McCleskey et al., J. Appl. Phys. 113, 013515, 2013).", "With spin–orbit coupling a gap in r²SCAN+U is usually too narrow, so it needn't be nearer the real one than the gap without.", "r²SCAN+U can choose the wrong magnetic order, or give one to a crystal that really has none."], "caution": "Some of these results are doubtful; see the notes after them.", "values": {"formation_energy_eV_per_atom": -2.278, "energy_above_hull_meV_per_atom": 45, "band_gap_eV": 2.91, "gap_is_direct": false, "least_direct_gap_eV": 2.95, "density_g_per_cm3": 3.1, "volume_Å3_per_atom": 30.59, "magnetic_order": "ferromagnetic", "kind_of_order_is_decided_in_this_method": false, "net_moment_μB_per_formula_unit": 4.0, "band_gap_with_spin_orbit_eV": 2.74, "dimensions_of_bonding": 3, "is_polar": false, "nearest_neighbours_Å": {"Mg–Cl": 2.52, "Np–Cl": 2.76, "K–Cl": 3.15}, "neighbours": {"K": "6 Cl at 3.15 Å [KCl₆ octahedron]", "Mg": "6 Cl at 2.52 Å [MgCl₆ octahedron, angles 86 to 94°]", "Np": "6 Cl at 2.76 Å [NpCl₆ octahedron, angles 77 to 95°]", "Cl": "1 Mg at 2.52 Å, 1 Np at 2.76 Å and 1 K at 3.15 Å"}, "shortest_distances_of_other_pairs_Å": {"Mg–Np": 4.0}, "lowest_mixture_of_other_formulas": [{"formula": "K2NpCl5", "space_group": "Pnma", "share_of_atoms": 0.444, "formation_energy_eV_per_atom": -2.386, "structure_is_by_analogy": true}, {"formula": "MgCl2", "space_group": "R-3m", "share_of_atoms": 0.333, "formation_energy_eV_per_atom": -2.148, "structure_is_from": "the Materials Project"}, {"formula": "NpCl3", "space_group": "P6_3/m", "share_of_atoms": 0.222, "formation_energy_eV_per_atom": -2.461, "structure_is_from": "the Materials Project"}], "energy_above_that_mixture_meV_per_atom": 45}, "structure": {"cell": {"a": 6.927, "c": 13.251}, "sites": [["K", "2b", 0, 0, 0], ["Mg", "2c", "1/3", "2/3", 0.25], ["Np", "2d", "2/3", "1/3", 0.25], ["Cl", "12i", 0.027, 0.3794, 0.1406]], "relaxed_in": "r²SCAN+U (U = 1 eV on Np)", "before_relaxation": {"source": "a calculated one from the Alexandria database", "space_group": "P-31c", "cell": {"a": 6.928, "c": 13.648}, "sites": [["K", "2b", 0, 0, 0], ["Mg", "2c", "1/3", "2/3", 0.25], ["Np", "2d", "2/3", "1/3", 0.25], ["Cl", "12i", 0.0227, 0.3809, 0.1424]]}}, "notes_on_the_results": {"notes": ["The lowest orders that were compared lie within 1 meV per magnetic atom of each other, so in this method the crystal would order only below about 10 K, if at all, unless other pairs of spins couple more strongly.", "Through its 6 Cl, Mg shares edges with 3 Np. Through its 6 Cl, Np shares edges with 3 Mg. That count leaves out K.", "The magnetic order is undecided, since the lowest states are too close to rank with confidence.", "Occupations of the f shells' natural orbitals, out of 1 for each spin, with U = 1 eV on Np: Np, majority 1.00 × 4, 0.05, 0.02 × 2 and minority 0.04, 0.03 × 2, 0.01 × 3, 0.00. These 5f orbitals are found without spin–orbit coupling, which would mix them, so the real states are combinations of them.", "The electrons with a U may settle in several states, and this is the lowest that a search found in this cell.", "The band gap is indirect, from Γ to H. Both edges of the gap belong to the majority spin. The least direct gap within one spin lies at Γ."]}, "run_times": {"relaxation_and_ground_state": ["The learned potential PET-OMat, first guess at the structure, which DFT may not use (18 atoms): 8 s on 4 vCPUs (AMD EPYC).", "r²SCAN+U single point, 6 runs (18 atoms, spin-polarised): from 26 s (12 k-points, light settings) to 79 s (32 k-points) on 4 vCPUs (Intel Xeon), summing to 5.8 min.", "r²SCAN+U single point, 6 runs (spin-polarised): from 21 s to 2.0 min (both of those: 36 atoms, 16 k-points, light settings) on 16 vCPUs (Intel Xeon), summing to 6.5 min.", "r²SCAN+U search for the lowest filling of the orbitals, 2 runs (18 atoms, 12 k-points, spin-polarised, light settings): 31 to 33 s each on 4 vCPUs (Intel Xeon).", "r²SCAN+U relaxation (18 atoms, 32 k-points, spin-polarised, 7 steps): 2.5 min on 16 vCPUs (Intel Xeon).", "r²SCAN+U single point with band energies, 3 runs (18 atoms, spin-polarised): from 20 s (12 k-points, bands at 12 k-points) to 61 s (75 k-points, bands at 25 k-points) on 16 vCPUs (Intel Xeon), summing to 2.1 min.", "r²SCAN+U+SOC single point with band energies, 2 runs (18 atoms, 12 k-points): 2.4 min (bands at 12 k-points) and 10 min (with a search for the band edges over many further k-points) on 16 vCPUs (Intel Xeon).", "Together these used 6.7 vCPU-hours."]}}